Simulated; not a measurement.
{"formula": "KHg2F6", "space_group": "C2/m", "property": "optical response and colour of a metal", "method": {"name": "r²SCAN+rVV10", "program": "dft", "known_error": "In our tests on 21 metals, its reflectance near 633 nm missed the measured one by 4 percentage points in the median, but by 19 to 28 in copper, TiN and AuAl₂, and in an earlier test by 38 in VN."}, "notes": ["The spectrum is that of independent particles, without local fields or spin–orbit coupling. The free electrons' damping isn't calculated, but taken as 0.1 eV. The transitions between bands are smeared by 0.1 eV, and their lifetimes, which would smooth peaks and dips, are left out.", "A reflectance is a flat surface's at normal incidence, and the colour is that of its mirror reflection in daylight. They and ε are means over polarisations. The film is free-standing and has that mean ε, and the sunlight is AM1.5G. The sphere is far smaller than the wavelength, and a value for a range is a mean over photon energy. The dip is the lowest clear local minimum from 390 to 750 nm, and its place is only rough.", "The lowest plasmon is taken as the first energy at which ε₁ rises through zero with an ε₂ under 2, or under 5 if that zero is sharp. The strongest peak of energy loss can lie far higher."], "caution": "Some of these results are doubtful; see the notes after them.", "structure": {"cell": {"a": 11.044, "b": 4.424, "c": 7.947, "beta": 119.39}, "sites": [["K", "2a", 0, 0, 0], ["Hg", "4i", 0.1851, 0, 0.616], ["F", "4i", 0.0215, 0, 0.3398], ["F", "4i", 0.3022, 0, 0.3902], ["F", "4i", 0.3458, 0, 0.8878]], "relaxed_in": "r²SCAN+rVV10", "starting_structure": "a calculated one from the Alexandria database"}, "values": {"unscreened_plasma_energy_of_free_electrons_eV": 2.13, "least_unscreened_plasma_energy_over_polarisations_eV": 0.11, "polarisation_of_plasmon_and_onset": "in the direction in which the crystal conducts best", "lowest_plasmon_eV": 2.28, "interband_onset_eV": 4.09, "width_of_clear_window_above_plasmon_eV": 1.81, "reflectance_percent": {"450 nm": 7, "550 nm": 13, "633 nm": 21, "650 nm": 24}, "permittivity_at_633_nm": {"ε1": 1.7, "ε2": 0.34}, "dip_in_reflectance": {"wavelength_nm": 470, "reflectance_percent": 7}, "interband_ε2": {"0.5 eV": 0.0, "0.75 eV": 0.0, "1 eV": 0.0, "1.25 eV": 0.0, "1.5 eV": 0.09, "2 eV": 0.31, "3 eV": 0.17, "5 eV": 0.54}, "colour_CIELAB": {"L*": 44, "a*": 12, "b*": 21, "C*": 24}, "sunlight_absorbed_by_an_opaque_piece_percent": 76, "daylight_through_a_10_nm_film_percent": 96, "width_of_hyperbolic_range_eV": 1.69, "absorption_of_a_small_sphere_in_water_um2_per_um3": {"400 to 700 nm": 4.9, "700 to 1350 nm": 19}, "mean_interband_ε2_from_800_to_2500_nm": 0.01}, "ground_state": {"method": "r²SCAN+rVV10", "program": "dft", "energy_above_hull_meV_per_atom": 83, "magnetic_order": "none"}, "notes_on_the_results": {"notes": ["The free electrons' plasma energy is 2.13 eV (3.7 along b, 0.3 at 43° from a and 0.1 at 13° from c). The plasmon is given for light polarised in the direction in which the crystal conducts best. With the transitions between bands, the lowest plasmon lies at 2.28 eV, where that polarisation's ε₁ rises through zero and ε₂, with the free electrons' part, is 0.48.", "Up to 8 eV, the mean ε₂ of the transitions between bands has local peaks of 0.44 at 1.7 eV, 3.4 at 3.5 eV and 0.90 at 4.4 eV. For light polarised in the direction in which the crystal conducts best, the ε₂ of the transitions between bands first reaches 1 at 4.09 eV. It stays under 1 from the plasmon up to 4.09 eV, which is a clear window of 1.81 eV.", "At 633 nm, by axis, ε is −0.83 + 0.67i along b, 2.3 + 0.06i at 20° from a and 3.7 + 0.27i at 50° from c. Depending on the polarisation, the reflectance runs from 4 to 50%, a contrast of 46 points.", "Between 0.5 and 5 eV, a small sphere of it in water absorbs with its most prominent peak at 1.44 eV, where its cross-section for each volume is 104 μm² per μm³ and ε is −3.5 + 0.49i for the polarisation that absorbs most. The sphere's plasmon needs ε₁ near −3.5 and a small ε₂.", "From 0.3 eV, the lowest energy that is looked at, to 1.99 eV the crystal is hyperbolic: ε₁ is negative for one polarisation and positive for another, and in both larger in size than ε₂. The loss matters least at 1.22 eV, where ε is −6.3 + 0.74i along b and 2.3 + 0.00i at 22° from a. Its upper end is set by the negative ε₁, and just beyond it ε is −0.70 + 0.71i along b. The next widest such range is from 3.70 to 3.92 eV.", "Local fields would change ε most for light polarised perpendicular to its layers. Its free electrons move almost only along one direction. Such a metal often opens a gap by a Peierls distortion, which needs a larger cell or less symmetry than the relaxation allows.", "The remaining notes are on the crystal's structure and ground state.", "By the formula's charges, there are holes on its Hg or its anions, which r²SCAN+rVV10 may spread too far. So the real crystal may have moments or a gap, as most other salts with such holes do in our calculations."]}, "run_times": {"this_property": ["r²SCAN+rVV10 single point with independent-particle optics (9 atoms, 400 k-points, 200-point k-mesh for the optics, 96 bands, k·p interpolation between the k-points): 36 s on 16 vCPUs (Intel Xeon)."]}}